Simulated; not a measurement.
{"formula": "Sr3W2O9", "space_group": "R-3c", "property": "electronic permittivity and Born charges", "method": {"name": "HSE06 perturbation theory, with the ions held, on the structure from r²SCAN", "program": "dft", "known_error": "In our tests of HSE06 on 19 crystals without moments, the electronic permittivity was typically 2% from the measured one, and at worst 35% too low."}, "notes": ["Those differ slightly, which adds to the error of any difference between the runs, and can by itself fail a check.", "The indices and the reflectance, at normal incidence, hold well below the gap and above the vibrations, and the polarisability is by Clausius and Mossotti's relation. A single permittivity is a mean over directions, and the single index and the reflectance follow from the mean electronic permittivity. The principal indices are listed lowest first, and the birefringence is their spread.", "Tensors have x along a and y in the plane of a and b, and a Born tensor is that of the atom at its site's listed position, with a row for each direction of the field. An element's sites are numbered in the structure's order.", "The values leave out spin–orbit coupling.", "The remaining notes are on the crystal's structure and ground state.", "In a wide-gap oxide of Ti, V, Nb, Ta, Mo or W, the gap in r²SCAN is typically 0 to 15% below the measured edge of absorption, by our tests."], "caution": "Some of these results are doubtful; see the notes after them.", "values": {"electronic_permittivity": 3.68, "refractive_index": 1.92, "principal_refractive_indices": [1.912, 1.923, 1.923], "birefringence": 0.011, "reflectance_below_the_gap": 0.099, "electronic_polarisability_Å3_per_formula_unit": 21.1, "electronic_permittivity_tensor": [[3.7, 0, 0], [0, 3.7, 0], [0, 0, 3.66]], "born_charges_e": [{"site": "Sr", "mean": 2.75, "tensor": [[2.95, 0, 0], [0, 2.81, 0.03], [0, -0.23, 2.48]]}, {"site": "W", "mean": 5.1, "tensor": [[4.92, 0.03, 0], [-0.03, 4.92, 0], [0, 0, 5.46]]}, {"site": "O1", "mean": -2.21, "tensor": [[-2.54, 0, 0], [0, -1.45, 0.04], [0, 0.07, -2.63]]}, {"site": "O2", "mean": -1.97, "tensor": [[-1.59, 0.76, 0.29], [0.69, -2.58, -0.51], [0.51, -0.93, -1.74]]}]}, "structure": {"cell": {"a": 9.769, "c": 13.559}, "sites": [["Sr", "18e", 0.3253, 0, 0.25], ["W", "12c", 0, 0, 0.1424], ["O", "18e", 0.8493, 0, 0.25], ["O", "36f", 0.005, 0.1706, 0.4132]], "relaxed_in": "r²SCAN", "starting_structure": "a calculated one from the Materials Project"}, "ground_state": {"method": "r²SCAN", "program": "dft", "energy_above_hull_meV_per_atom": 70, "magnetic_order": "none"}, "notes_on_the_results": {"notes": ["The field's k-mesh was a little too coarse. So HSE06's response is corrected by two thirds of the change that r²SCAN shows from that mesh to a converged one, since HSE06's electronic permittivity changed by about that share in our tests. Uncorrected, the mean electronic permittivity is 3.66.", "The structure's stability wasn't tested in HSE06. In r²SCAN a vibration at Γ is imaginary, at 106i cm⁻¹."]}, "run_times": {"this_property": ["HSE06 single point (28 atoms, 2×2×2 k-mesh): 16 s on 16 vCPUs (AMD EPYC).", "HSE06 DFPT permittivity and Born charges with their ground state (28 atoms, 2×2×2 k-mesh): 6.4 min on 16 vCPUs (AMD EPYC).", "r²SCAN DFPT permittivity and Born charges with their ground state (28 atoms, 2×2×2 k-mesh): 44 s on 16 vCPUs (AMD EPYC).", "r²SCAN DFPT permittivity and Born charges with their ground state (28 atoms, 32 k-points, further k-points of its own for the field's response): 20 s on 16 vCPUs (AMD EPYC).", "Together these used 2.1 vCPU-hours."]}}